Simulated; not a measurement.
{"step": "CH2ICHO* → CH2ICH* + O*", "face": "Ru(0001)", "about": "Part of a network of reactions for the thermal atomic layer deposition of Ru on itself. The slab was cut from the crystal at rev-vdW-DF2's lattice (a = 2.711, c = 4.276 Å), and is 6.4 Å thick, with its lowest 50% of atoms held. In rev-vdW-DF2's tests of this slab with Cl, CO and an adatom, a finer k-mesh than the energies' moved an energy of adsorption by up to 0.01 eV (0.5%), a wider cell (where the site was the same) by 0.01 eV (0.6%), and more held layers by 0.07 eV (3.3%), where the percentages are of those energies' mean size.", "method": "Plane-wave PAW DFT in our DFT code. rev-vdW-DF2 made the structures and vibrations, from starts that learned potentials proposed, and r²SCAN+rVV10, optB88-vdW and RPBE are single points on those structures. optB88-vdW is close kin to rev-vdW-DF2, so their agreement shows little, and RPBE has no dispersion, so it binds large fragments too weakly. A star marks what is adsorbed. Each fragment is alone in its cell on a clean face, where a film that grows is crowded and rough. Energies are electronic, with no zero-point energy unless they say so. The slab is Ru64, with its lowest 32 atoms held, in a cell of 1.02 nm² by 25 Å, with a dipole correction. Its k-mesh is 2×2 shifted for structures and 3×3 shifted for energies, which are extrapolated from a Gaussian smearing of 0.2 eV. Each energy had a search for lower electronic states. rev-vdW-DF2's also tested for a magnet, and the other methods have spin only where it found one. Wavenumbers are with the slab held still, so by the reduced mass the stretch of a bond to one of its atoms is too low, by up to about half where that atom is much the lighter. Reactants and products are each at their lowest found, and apart, from runs that aren't among those timed here. Free molecules and solids were relaxed in rev-vdW-DF2 too, in cells and meshes of their own, and each method has one cutoff for them and the slab. Atoms count as bonded within 1.22 times the sum of their covalent radii plus 0.1 Å, and hollows of different stacking aren't told apart.", "search": "The learned potential PET-MAD began 36 scans and 80 guesses with the bonds half made, and refined the lowest, which it also tried at 24 other places. Another learned potential climbed from 32 copies of the lowest tops. DFT tried 3 of the lowest paths, and a lower one may exist. Moves between sites and conformers are taken to be faster than the step. One calculator jumped between all these structures, which is the likely cause of any warning on its trajectory's energy.", "known_errors": ["Against 15 barriers of small molecules on Ru, Rh, Ir and NiAl, derived from measurements (three are those of functionals that match molecular beams, one of them RPBE), the mean absolute error was 0.41 eV (46% of the mean size) in rev-vdW-DF2, 0.50 (55%) in r²SCAN+rVV10, 0.35 (39%) in optB88-vdW and 0.16 (18%) in RPBE. On average rev-vdW-DF2 put the 7 from the gas 0.56 eV (77%) too low, the 5 splittings on the surface 0.29 eV (31%) too low and the 3 recombinations 0.28 eV (22%) too high. In rev-vdW-DF2, 29 differences between them of over 0.2 eV (0.87 on average) were 58% off, and 86% had the right sign. So rev-vdW-DF2 missed our pass mark (0.2 eV and 25%, with differences under 50% off and 85% right in sign). RPBE met it. Trends between faces are barely tested. No measured case had a halogen, a precursor or a large ligand, or was on Mo or a silicide.", "A random 162 steps were searched again on PET-MAD alone, about three times as hard and from another seed. In rev-vdW-DF2 its top was over 0.1 eV lower (about 14% of a typical barrier) in 24, and that much higher in 11. Only 10 of the lower ones were converged saddles that lead to the products, and those were at most 0.5 eV lower.", "As a test of the program alone, VASP made r²SCAN+rVV10 single points on the same structures for 1099 steps of smaller fragments without spin. Its barriers differed from our DFT code's by a mean 0.004 eV (0.6% of their mean size), and by at most 0.03."], "outcome": "The top is a saddle that was converged on DFT's forces, with a negative curvature along its mode. DFT relaxations from its two sides gave the structures before and after it. Those could stop at 0.05 eV/Å, so either may be a shelf and no true minimum.", "top_above_the_reactants_eV": {"rev-vdW-DF2": 1.53, "r²SCAN+rVV10": 1.61, "optB88-vdW": 1.42, "RPBE": 1.2, "range": "0.41 eV, 28% of their mean size (0.19 eV without RPBE)"}, "top_above_the_free_molecule_eV": {"rev-vdW-DF2": -0.62, "r²SCAN+rVV10": -0.87, "optB88-vdW": -0.63, "RPBE": 0.6, "range": "1.47 eV, 216% of their mean size (0.25 eV without RPBE)", "signs": "differ, but only by RPBE's"}, "reaction_energy_eV": {"rev-vdW-DF2": -0.97, "r²SCAN+rVV10": -1.09, "optB88-vdW": -0.94, "RPBE": -0.95, "range": "0.15 eV, 15% of their mean size (0.15 eV without RPBE)", "signs": "agree"}, "rates": {"about": "By transition-state theory, at kT/h over the highest in free energy of the top and the two sides, with no tunnelling, diffusion or count of equivalent paths. Where two fragments meet, a constant is per site, and is to be multiplied by both coverages. The adsorbate's atoms vibrate harmonically on a rigid slab, with imaginary modes and those under 50 cm⁻¹ raised to that, which understates the entropy of what is loosely bound.", "°C": [200, 300, 400], "forward": {"rev-vdW-DF2_zero_point_change_to_the_top_eV": -0.06, "rev-vdW-DF2_prefactor_over_the_top_at_300_°C_per_s": "1.4e+13", "log10_rate_constant_per_s": {"rev-vdW-DF2": [-2.6, 0.2, 2.2], "r²SCAN+rVV10": [-3.4, -0.5, 1.6], "optB88-vdW": [-1.4, 1.2, 3.0], "RPBE": [0.9, 3.1, 4.7], "range": [4.3, 3.6, 3.1], "range_without_RPBE": [2.0, 1.7, 1.4]}}, "backward": {"rev-vdW-DF2_zero_point_change_to_the_top_eV": 0.02, "rev-vdW-DF2_prefactor_over_the_top_at_300_°C_per_s": "2.1e+13", "log10_rate_constant_per_s": {"rev-vdW-DF2": [-13.6, -8.9, -5.5], "r²SCAN+rVV10": [-15.7, -10.6, -7.0], "optB88-vdW": [-12.1, -7.6, -4.5], "RPBE": [-9.8, -5.7, -2.9], "range": [5.9, 4.9, 4.1], "range_without_RPBE": [3.6, 3.0, 2.5]}}, "from_the_gas": {"about": "Of an ideal gas that is trapped at every collision, and then either leaves or takes this step, on 15 sites a nm².", "collisions_per_site_and_s_at_10_Pa": [6200.0, 5600.0, 5200.0], "log10_chance_per_collision": {"rev-vdW-DF2": [0.0, -0.1, -0.5], "r²SCAN+rVV10": [0.0, 0.0, 0.0], "optB88-vdW": [0.0, -0.1, -0.4], "RPBE": [-11.5, -10.3, -9.4], "range": [11.5, 10.3, 9.4], "range_without_RPBE": [0.0, 0.1, 0.5]}}}, "in_rev-vdW-DF2": {"apart": {"CH2ICHO*": "O to 2 Ru; C to 1 Ru; I to 2 Ru", "CH2ICH*": "C to 3 Ru; H to 1 Ru; I to 1 Ru", "O*": "O to 3 Ru"}, "along_the_path": {"before": {"eV_against_the_top_on_the_structures_mesh": -0.86, "parting_O1–C2_Å": 1.41, "bonded": "O to 2 Ru; C to 1 Ru"}, "top": {"eV_against_the_top_on_the_structures_mesh": 0.0, "parting_O1–C2_Å": 1.97, "bonded": "O to 3 Ru; C to 1 Ru"}, "after": {"eV_against_the_top_on_the_structures_mesh": -4.31, "parting_O1–C2_Å": 3.19, "bonded": "O to 3 Ru; C to 3 Ru; H to 1 Ru; C to 1 Ru; I to 3 Ru"}}, "at_the_top": {"bonds_to_the_slab_Å": {"O1–Ru(s)": [2.02, 2.03, 2.12], "C2–Ru(s)": [2.0]}, "own_bonds_Å": {"C2–H3": 1.1, "C2–C4": 1.46, "C4–H5": 1.11, "C4–H6": 1.1, "C4–I7": 2.21}, "bader_charge_e": -0.8, "bader_charges_e": {"O1": -0.83, "C2": -0.07, "H3": 0.08, "C4": -0.12, "H5": 0.04, "H6": 0.1, "I7": 0.01}, "work_function_eV": {"clean": 5.3, "with_it": 5.13}, "d_band_centre_of_the_bonded_atoms_when_clean_eV": -1.46, "largest_move_of_a_slab_atom_Å": 0.12, "wavenumbers_cm-1": "362i 15 23 77 113 213 268 376 405 476 538 707 808 983 1059 1083 1189 1325 2789 2999 3019", "structure_Å": "O1 0.00 0.00 1.30; C2 0.09 1.81 2.08; H3 -0.85 1.79 2.66; C4 1.32 1.81 2.86; H5 2.24 1.54 2.29; H6 1.47 2.79 3.34; I7 1.27 0.38 4.55; Ru(s) -1.44 -0.71 0.07; Ru(s) 1.43 -0.72 0.06; Ru(s) 0.00 1.74 0.09"}}, "notes": ["Past the top further bonds part, to give CH2CH* + I* + O*, so the path doesn't end at the equation's products, and any backward rate follows only from detailed balance.", "No barrier was sought between the gas and its adsorbed state."], "run_times": ["a search for a fragment's poses with the learned potential PET-MAD (71 atoms): 499 s on 16 vCPUs (Intel Xeon).", "a search for a step's saddles with the learned potential PET-MAD (71 atoms): 4,052 s on 16 vCPUs (Intel Xeon).", "rev-vdW-DF2 search for a saddle and its ends in our DFT code, with the learned potential PET-MAD choosing the steps, 3 runs (71 atoms): 944 to 3,618 s each on 16 vCPUs (AMD EPYC, Intel Xeon).", "rev-vdW-DF2 relaxation of a slab in our DFT code (64 atoms): 29 s on 16 vCPUs (AMD EPYC).", "rev-vdW-DF2 single point on a slab in our DFT code, with a search for lower electronic states, 3 runs (64 to 71 atoms): 18 to 319 s each on 16 vCPUs (AMD EPYC).", "r²SCAN+rVV10 single point on a slab in our DFT code, with a search for lower electronic states, 2 runs (64 to 71 atoms): 115 to 245 s each on 16 vCPUs (AMD EPYC, Intel Xeon).", "optB88-vdW single point on a slab in our DFT code, with a search for lower electronic states, 2 runs (64 to 71 atoms): 35 to 67 s each on 16 vCPUs (AMD EPYC, Intel Xeon).", "RPBE single point on a slab in our DFT code, with a search for lower electronic states, 2 runs (64 to 71 atoms): 31 to 42 s each on 16 vCPUs (AMD EPYC).", "searches for saddles and their ends with a learned potential, and not DFT (71 atoms): 21 s on one shared H100.", "rev-vdW-DF2 relaxation of a held top in our DFT code, with the learned potential PET-MAD choosing the steps (71 atoms): 435 s on 16 vCPUs (Intel Xeon).", "rev-vdW-DF2 force constants of an adsorbate by finite differences in our DFT code, 2 runs (71 atoms): 355 to 370 s each on 16 vCPUs (AMD EPYC, Intel Xeon)."]}